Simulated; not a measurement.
{"formula": "TiZn", "space_group": "Pmma", "property": "orbital make-up of the electronic states", "method": {"name": "r²SCAN, with Löwdin's projections of the states", "program": "our DFT code", "known_error": "In our tests on 61 crystals, our DFT code and VASP agreed within 0.05 eV on a centre and 1 point on a share nine times in ten, but another choice of orbitals often changes a share by 10 to 60% of itself, and typically moves a centre by 0.1 eV, or by 0.3 for an early metal's d and 0.7 for a metal's p."}, "notes": ["Our DFT code projects the states on free atoms' orbitals, made orthogonal by Löwdin's method, and our own script averages over energy, so counts and shares are approximate.", "A shell's centre is the mean energy of the middle 80% of its filled states, over all its element's atoms, and its marks are the means around their 10% and 90% points. Its count includes its share of the bonds, so a formally empty shell has one too.", "In our tests against measurement (in arXiv:1505.05245 and arXiv:2007.11150), r²SCAN put the d states of Zn and Cd 1.6 to 3.2 eV too high.", "Energies are from the Fermi level, and states are counted down to −17 eV. A shell may have gaps between its marks, so its centre is a mean and needn't be a level. Weight in a distant band can pull a mark far out, and the centre too.", "Densities of states are of both spins, and are converged to about 5%, except beside narrow peaks and in dips. Those at the Fermi level are averaged over about 0.1 eV, so beside a steep edge they take in its tail.", "The rest of the states lies in shells that aren't named, such as most elements' outer s, or in no orbital, as between the atoms. Most metals' empty p shells aren't projected on, so their neighbours' counts and shares take in part of that weight.", "The remaining notes are on the crystal's structure and ground state.", "r²SCAN can give a metal moments that are too large, or that the real one lacks, and can choose the wrong order."], "structure": {"cell": {"a": 4.458, "b": 2.929, "c": 4.742}, "sites": [["Ti", "2e", 0.25, 0, 0.1786], ["Zn", "2f", 0.25, 0.5, 0.6717]], "relaxed_in": "r²SCAN", "starting_structure": "a calculated one from the Open Quantum Materials Database"}, "values": {"filled_shells": {"Ti 3d": {"electrons_per_atom": 3.2, "centre_eV": -1.53, "lower_mark_eV": -4.3, "upper_mark_eV": -0.3}, "Zn 3d": {"electrons_per_atom": 9.9, "centre_eV": -7.36, "lower_mark_eV": -7.6, "upper_mark_eV": -7.0}}, "states_at_the_fermi_level_per_eV_per_atom": 0.56, "mean_states_per_eV_per_atom_in_ranges_from_the_fermi_level": {"−1.5 to 0 eV": 0.78, "−0.3 to 0 eV": 0.57, "0 to 0.3 eV": 0.53, "0 to 1.5 eV": 0.84}, "shares_at_the_fermi_level_percent": {"Ti 3d": 79, "Zn 3d": 1, "the rest": 20}, "states_at_the_fermi_level_per_eV_per_atom_of_its_element": {"Ti 3d": 0.89, "Zn 3d": 0.017}}, "ground_state": {"method": "r²SCAN", "program": "our DFT code", "energy_above_hull_meV_per_atom": 25, "magnetic_order": "antiferromagnetic"}, "notes_on_the_results": {"notes": ["Within 1.5 eV of the Fermi level the density of states, per eV and atom and averaged over about 0.1 eV, is highest (1.49) at +1.30 eV. Within 1.5 eV of the Fermi level it is lowest (0.47) at +0.70 eV.", "The remaining notes are on the crystal's structure and ground state.", "The crystal lies 25 meV per atom above another structure of this formula, one built by analogy with a form of TiHg, in space group P4/mmm."]}, "run_times": {"this_property": ["Our DFT code, r²SCAN single point with density of states (8 atoms, 384 k-points, 2,310-point k-mesh for the density of states, spin-polarised): 49 s on 16 vCPUs (Intel Xeon)."]}}